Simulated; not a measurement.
{"title": "A matched pair for the selective deposition of HfO₂: HfI₄, with no inhibitor, on oxidised Ru and on SiO₂", "precursor": "HfI₄ [hafnium tetraiodide]", "series": ["Selective deposition: HfI₄ [hafnium tetraiodide], with no inhibitor, on two surfaces. The first is each member in turn, and the second is amorphous SiO₂ with 4.1 OH per nm²", "Selective deposition: each precursor, with no inhibitor, on two surfaces. The first is a disordered RuO₂ layer on Ru(0001), with 3.8 OH per nm² (a model of ruthenium's native oxide), and the second is amorphous SiO₂ with 4.1 OH per nm²"], "method": "Plane-wave PAW DFT, on periodic slabs. Learned potentials quenched any glass and proposed the poses and paths, and r²SCAN+rVV10 refined the lowest, so it gives the structures, bond lengths and charges. The other functionals' energies are single points on those structures, with hybrids only where the slab has a gap. A lower pose or path may exist, and only a few sorts of first reaction were searched.", "known_errors": "Such calculations failed our test of whether they predict a measured selectivity. A kinetic rule, which we fixed beforehand, turned their energies into a call of growth on one surface, on the other, or with no selectivity. It was right for 22 of 50 published cases (44%), where always saying “no selectivity” is right for 25. Of the 25 selective cases it got 6 and had 3 backwards, and it called 9 of the other 25 selective. Where all the functionals agreed it was right for 19 of 38. On 24 further cases it got 11, as does that same guess. This tests the slabs, the energies and that rule together, and says nothing of any one energy's accuracy. The simpler comparisons of rates that are given here weren't tested themselves, and neither they nor the methods' agreement should be read as a forecast of whether or where a film grows. Each surface is one small, ideal patch, which is taken to stay as it is. A rate is that of the most reactive site that was found, however scarce, so a face with few such sites can seem as reactive as one with many. Steps, grain boundaries, dirt, later reactions, the precursor's decomposition in the gas and the growth of nuclei are left out, so a ratio of first steps' rates isn't a film's selectivity. This method's transition states missed our check against measurements: r²SCAN+rVV10 put 18 of 19, mostly of small molecules on silicon and metals, lower against the gas than experiments do, and was off by 0.38 eV on average (76% of their mean size, or 3.7 decades in a rate at 250 °C), and rev-vdW-DF2 by 0.30 eV (59%). A second check judged r²SCAN+rVV10's mean errors by pass marks that we fixed beforehand. Its measurements are mostly of small molecules, and its desorptions mostly of weakly bound ones, near 200 K. The 55 free-energy barriers to desorption from metals were 22% off, mostly too high, which passes, but is no better than guessing one value for all (rev-vdW-DF2 was 30% off, mostly too low, and misses). Without Au and Ag r²SCAN+rVV10's error is 32%, which would miss. The 31 on bare oxides and graphite were 18% off, which passes (rev-vdW-DF2 was 29% off, and misses). The 20 prefactors of desorption were 1.5 decades off, mostly too high, which only just passes, but is no better than guessing one value for all. The 16 free-energy barriers to a first reaction on metals were 26% off, mostly too low, which misses (rev-vdW-DF2 was 26% off, mostly too low, and misses). The 14 free-energy barriers to a layer's decomposition on metals were 51% off, mostly too high, which misses, and is no better than guessing one value for all (rev-vdW-DF2 was 50% off, and misses). The worst was four times too high, in a perfect layer that left its fragments no free site, and 3 more layers gave no value. The 10 chances that a precursor reacts at a collision were 4.2 decades off, too high in 8, which misses, and is no better than guessing one value for all (rev-vdW-DF2 was 4.0 decades off, too high in 8, and misses). About half of those references are our estimates from the dose that saturates a face, whereas the calculation is for its best site. The 12 chances that H₂ or CH₄ reacts at a collision with a metal were 1.6 decades off, too high in 12, which passes (rev-vdW-DF2 was 1.0 decades off, too high in 10, and passes). The 43 full layers' densities were 27% off, which misses. On metals the outcome was right for 42 of 43 molecules that react on heating, and 18 of 27 that leave whole, which misses. Another 5 of its slowest cases hadn't ended. No rate was checked for a precursor of Mo, Ru or Hf, on a native oxide, or for any precursor on a layer. The SiO₂ slab isn't in its lowest form. The values here count from the slab as it was prepared, unless they say otherwise.", "definitions": "Energies are electronic ones, in eV, with no zero-point term. A binding energy, a top and a reaction energy count from the surface and the molecule apart, and are negative where they lie lower. A reaction's top is its highest saddle, or what stands in for one, and its products may lie higher still. Its barrier is that top above the whole molecule's bound state, as it's given. No barrier was searched between that state and the gas or a path's start, so the desorption barrier is taken as the binding's size. A reaction's values are those of the site where its path was followed, and its product may lie lower at another. A table of the fastest reaction's rates takes each method's own fastest at each temperature. A star marks what is bound to the surface, and ·H a molecule or ligand that has taken up a hydrogen.", "rates": {"about": "Rates are by transition-state theory, from each named method's energies on r²SCAN+rVV10's structures, with a value for each temperature. The spread is the range of the methods' logarithms. rev-vdW-DF2 and optB88-vdW are close kin, so their agreement shows little. Gases are ideal, with their translation, rigid rotation, symmetry number and spin. Calculated vibrations are r²SCAN+rVV10's harmonic ones, of the whole molecule and of the surface's light atoms that it engages. A small imaginary one counts as real, and any under 50 cm⁻¹ is raised to that. Estimated vibrations come from a rule of ours, which turns a gas's rigid motions into soft vibrations and is fitted to calculated ones, so their prefactors are only typical ones. On 919 calculated states, most of them outside that fit, it misses the free energy's thermal part by 12% on average (about 13-fold in a rate at 280 °C), and by far more with bulky ligands, so it's shifted to match a like calculated state where there is one. Every site is taken to cover 0.2 nm², to match the calculated one, to ignore its neighbours and to trap each molecule that strikes it while it's empty. Desorption follows from that by detailed balance. “At once” marks a constant over kT/h, about 10¹³ s⁻¹, where this theory fails and no spread is given. A reaction's rate is how fast an unreacted site is converted for good, if that were its only reaction. A product can fall back until its by-product leaves, or until a further step uses it up, which is assumed to take a second. Only the time that a site spends unreacted is counted, so a rate can exceed that step's. The rate includes the wait for a molecule, so it can't exceed the collisions, and methods that all reach that limit may still differ on the barrier. Tunnelling, other conformers and a weakly bound molecule's free gliding are left out, so the spread isn't the whole error. These are single steps on an ideal face, and not rates of growth.", "celsius": [150, 250, 350], "pressures_Pa": {"precursor": 10}}, "surfaces": {"oxidised Ru": {"is": "a disordered RuO₂ layer on Ru(0001), with 3.8 OH per nm² (a model of ruthenium's native oxide)", "note": "This is one patch of 1.6 nm², whose sites differ from each other and from other patches', and it has many forms of much the same energy. Its thickness and oxygen content were set, and not calculated. In r²SCAN+rVV10 some of its Ru have weak moments, which weren't checked against a measurement.", "work_function_eV": {"r²SCAN+rVV10": 5.54}}, "SiO₂": {"is": "amorphous SiO₂ with 4.1 OH per nm²", "note": "This is one patch of 1.5 nm² of one glass, whose sites differ from each other and from other patches'. It has strained small rings, and hollows about 5 Å deep.", "its_form_here": "These are the values of another form of the surface, 0.02 eV below the prepared one in r²SCAN+rVV10, to which it relaxed once a molecule was taken off.", "slab's_band_edges_from_the_vacuum_eV": {"r²SCAN+rVV10": {"highest_filled": -7.92, "lowest_empty": -1.74}, "HSE06-D3(BJ)": {"highest_filled": -8.86, "lowest_empty": -1.55}}}}, "precursor_on_the_clean_surfaces": {"SiO₂": {"cell": "1.45 nm², 101 atoms before the gas, 1×1 k-points and 540 eV", "whole_molecule": {"held_by": "2 bonds between its Hf and the face's O and 1 hydrogen bond between its I and the face's H", "shortest_distances_Å": {"its Hf to the face's O": 2.27, "its I to the face's H": 2.64}, "its_most_stretched_bond": "Hf–I, by 6%", "bader_charge_of_the_bound_molecule_e": -0.02, "binding_energy_eV": {"r²SCAN+rVV10": -1.35, "rev-vdW-DF2": -1.09, "optB88-vdW": -1.35, "HSE06-D3(BJ)": -1.64, "ωB97M-V": -1.52, "spread": "0.55 eV (41%)"}, "vibrations": "calculated", "desorption": {"log10_prefactor_per_second_at_250_C": 18.6, "log10_rate_constant_per_second": {"r²SCAN+rVV10": [3.4, 6.3, 8.3], "rev-vdW-DF2": [6.5, 8.8, 10.4], "optB88-vdW": [3.4, 6.3, 8.3], "HSE06-D3(BJ)": [0.0, 3.5, 5.9], "ωB97M-V": [1.4, 4.7, 6.9], "spread": [6.5, 5.3, 4.5]}}}, "fastest_reaction_by_r²SCAN+rVV10_at_250_C": {"equation": "O–H* + HfI₄ → O–HfI₃* + HI", "sort": "exchange of its I with the face's O–H", "lengths_at_its_top_Å": {"O–H, parting": 1.35, "H–I, forming": 1.8, "Hf–O, forming": 2.02}, "barrier_eV": {"r²SCAN+rVV10": 0.54, "rev-vdW-DF2": 0.51, "optB88-vdW": 0.49, "HSE06-D3(BJ)": 0.7, "ωB97M-V": 0.7, "spread": "0.21 eV (39%)"}, "reaction_energy_with_the_by_product_in_the_gas_eV": {"r²SCAN+rVV10": -0.58, "rev-vdW-DF2": -0.41, "optB88-vdW": -0.64, "HSE06-D3(BJ)": -0.67, "ωB97M-V": -0.8, "spread": "0.39 eV (67%)"}, "the_same_with_the_product_settled_to_a_lower_form_which_the_rates_do_not_use_eV": {"r²SCAN+rVV10": -0.7, "rev-vdW-DF2": -0.58, "optB88-vdW": -0.75, "HSE06-D3(BJ)": -0.79, "ωB97M-V": -0.87, "spread": "0.29 eV (41%)"}, "desorption_barrier_of_the_by_product_eV": {"r²SCAN+rVV10": 0.32, "rev-vdW-DF2": 0.29, "optB88-vdW": 0.37, "HSE06-D3(BJ)": 0.41, "ωB97M-V": 0.3, "spread": "0.12 eV (38%)"}, "vibrations": "calculated", "log10_prefactor_per_second_at_250_C": 13.8}}}, "comparison": {"about": "These are calculated steps on ideal slabs, and no forecast of whether or where a film grows, even where the methods agree. A rule that we built on such steps called 22 of 50 published cases of selective deposition rightly (44%), where always saying “no selectivity” gets 25. What follows comes from the same states as the rates above. The precursor's uptake is how often an empty site gains it for at least a second. Where the bound molecule stays that long, every collision is assumed to count, less any that a calculated saddle before that state turns back. Otherwise it's the collisions times the chance of its likeliest reaction that leaves its central atom there. It has a range where a product can fall back or carry that atom off, or where the whole molecule, if it ignored its neighbours, would fill most sites but leaves within a second, as the further step that uses that state up takes a second or no time. Where r²SCAN+rVV10 has a by-product leave within that second, its calculated exit is the further step, and gives no range.", "log10_of_the_precursor's_uptake_on_oxidised Ru_over_that_on_SiO₂": {"r²SCAN+rVV10": [0.0, 0.0, 0.0], "rev-vdW-DF2": [0.0, 0.0, 0.2], "optB88-vdW": [0.0, 0.0, 0.0], "spread": [0.0, 0.0, 0.2]}, "at_250_C": "By r²SCAN+rVV10, on oxidised Ru the precursor binds by 3.0 eV and stays, and is assumed to be taken up at every collision, which is an upper limit, as any barrier on its way in is left out. On oxidised Ru its bound state already has a bond far longer than in the gas, and so is partly reacted. On oxidised Ru the face has to rearrange to reach its bound state. On SiO₂ the precursor is taken up by reacting (O–H* + HfI₄ → O–HfI₃* + HI), at about 10^4 s⁻¹. Its calculated uptake is within tenfold on the two by all 3 methods. It's over 1 s⁻¹ on both by all 3 methods."}, "run_times": {"about": "Measured hours of all the calculations that this pair draws on, most of which other records share. A card is a GPU.", "programs": ["dft", "dft", "PET-MAD-S 1.6.0", "PET-OMat-S 1.0.0", "dft-python", "simple-dftd3 1.7"], "r²SCAN+rVV10": {"core_hours": 2081.79, "card_hours": 0.16}, "rev-vdW-DF2": {"core_hours": 29.97}, "optB88-vdW": {"core_hours": 59.33}, "HSE06-D3(BJ)": {"core_hours": 0.84, "card_hours": 0.03}, "ωB97M-V": {"core_hours": 6.67, "card_hours": 0.06}, "searches, and other runs": {"core_hours": 448.49, "card_hours": 0.04}}}